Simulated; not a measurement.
{"formula": "LiLa2HO3", "space_group": "Immm", "property": "band gap under pressure", "method": {"name": "r²SCAN, from cells of slightly less and more volume with the shape and atoms relaxed, at 0 K", "program": "dft", "known_error": "In our tests of r²SCAN on nine mostly stiff crystals without moments, the gap's dE/d ln V was on average 1.0 eV from the measured one and its dE/dP 7 meV per GPa, though a soft crystal's error per GPa can be many times that."}, "notes": ["The remaining notes are on the crystal's structure and ground state.", "The gap in r²SCAN is typically 20 to 30% too narrow, by our tests."], "caution": "Some of these results are doubtful; see the notes after them.", "structure": {"cell": {"a": 3.569, "b": 3.77, "c": 12.906}, "sites": [["Li", "2a", 0, 0, 0], ["La", "4i", 0, 0, 0.3636], ["O", "2d", 0.5, 0, 0.5], ["O", "4i", 0, 0, 0.1768], ["H", "2b", 0, 0.5, 0.5]], "relaxed_in": "r²SCAN", "starting_structure": "a calculated one from the Materials Project"}, "values": {"gap_slope_with_pressure_meV_per_GPa": 0.2, "gap_slope_with_log_volume_eV": -0.03, "least_direct_gap_slope_with_log_volume_eV": -0.91, "hydrostatic_bulk_modulus_GPa": 132}, "ground_state": {"method": "r²SCAN", "program": "dft", "energy_above_hull_meV_per_atom": 0, "band_gap_eV": 2.36, "magnetic_order": "none"}, "notes_on_the_results": {"notes": ["With 2% less and more volume (steps of 0.02 in ln V), and the shape and atoms relaxed, the pressure changes by +2.77 and −2.52 GPa, which is a bulk modulus of 132 GPa. Each 1% of volume changes a by 0.34%, b by 0.40% and c by 0.26%.", "The r²SCAN gap changes by −1 meV when squeezed and by −2 meV when stretched, so dE/d ln V is −0.03 eV and dE/dP is 0.2 meV per GPa. The two sides differ, so that slope is rough.", "The least direct gap changes by +18 meV when squeezed and by −19 meV when stretched, so its dE/d ln V is −0.91 eV and its dE/dP is 6.9 meV per GPa.", "A slope of under 1 eV in the volume is within the method's error, so even its sign is unsure."]}, "run_times": {"this_property": ["r²SCAN relaxation in a fixed cell, 6 runs (7 atoms, 480 k-points): from 6 s (2 steps) to 12 s (3 steps) on 16 vCPUs (AMD EPYC), summing to 51 s.", "r²SCAN single point with band energies, 3 runs (7 atoms, bands at 64 k-points): from 7 s (100 k-points) to 8 s (144 k-points) on 4 vCPUs (AMD EPYC), summing to 22 s.", "Together these used 15 vCPU-minutes."]}}